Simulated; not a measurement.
{"formula": "Na2HgF4", "space_group": "I4_1/amd", "property": "band gap", "method": {"name": "HSE06, without phonons or spin–orbit coupling, but for the values that name the coupling", "program": "dft"}, "notes": ["The change that spin–orbit coupling makes to the gap is from HSE06 made self-consistent with it.", "Coordinates of k are in the reciprocal axes of the conventional cell."], "structure": {"origin_choice": 2, "cell": {"a": 7.134, "c": 7.378}, "sites": [["Na", "8c", 0, 0, 0], ["Hg", "4b", 0, 0.25, 0.375], ["F", "16h", 0, 0.0562, 0.6988]], "relaxed_in": "r²SCAN", "starting_structure": "a calculated one from the Alexandria database"}, "values": {"band_gap_eV": 4.11, "gap_type": "indirect", "valence_top_at": "zone-boundary point k = (0.5, 0.5, 0)", "conduction_bottom_at": "Γ", "least_direct_gap_eV": 4.53, "least_direct_gap_at": "Γ", "band_gap_with_spin_orbit_eV": 4.02, "least_direct_gap_with_spin_orbit_eV": 4.4}, "ground_state": {"method": "r²SCAN", "program": "dft", "energy_above_hull_meV_per_atom": 7, "band_gap_eV": 2.78, "band_gap_with_spin_orbit_eV": 2.68, "magnetic_order": "none"}, "notes_on_the_results": {"on_the_method": {"known_error": "In our tests on ten ionic halides to which it gave 4 to 6 eV, HSE06 was 1.1 to 2.6 eV narrower than the measured band gap."}}, "run_times": {"this_property": ["HSE06 single point with band energies, 2 runs (14 atoms): 10 s (3×3×3 k-mesh, bands at 2 k-points) and 13 s (75 k-points, bands at 3 k-points) on 16 vCPUs.", "HSE06+SOC single point with band energies (14 atoms, 3×3×3 k-mesh, bands at 2 k-points): 2.1 min on 16 vCPUs (Intel Xeon).", "Together these used 40 vCPU-minutes."]}}